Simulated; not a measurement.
{"formula": "Li2CdUCl8", "space_group": "P2/m", "property": "magnetic ground state among collinear orders", "method": {"name": "r²SCAN+U (U = 1 eV on uranium)", "program": "dft", "known_error": "On oxides and halides of Ce and uranium we have tested it on only two measured magnets, which are too few to give its error."}, "notes": ["The moments are spins alone, and a site's is that within a sphere whose radius is about 0.4 of its atom's shortest bond.", "The values with spin–orbit coupling rest on a further run, with no atom moved and the spins started along c. All the others leave it out. A small change in an actinide's spin doesn't show that the coupling matters little.", "The moments on uranium are the spins alone, without the orbital moment, which opposes the spin and is usually as large or larger. The real moments on uranium, and their order, may be quite different, or they may vanish.", "In our tests on UO₂, CeO₂ and CeF₃, the gap in r²SCAN+U was about 1 to 3 eV too narrow (against the measured gaps in Chen and Kaltsoyannis, J. Phys. Chem. C 126, 11426, 2022; Lukens et al., Chemical Science, 2023; and Itoh et al., Journal of Luminescence, 2009).", "With spin–orbit coupling a gap in r²SCAN+U is usually too narrow, so it needn't be nearer the real one than the gap without."], "caution": "Some of these results are doubtful; see the notes after them.", "values": {"magnetic_order": "ferromagnetic", "kind_of_order_is_decided_in_this_method": false, "net_moment_μB_per_formula_unit": 2.0, "magnetisation_T": 0.078, "site_moments_μB": {"U": 1.88}, "with_spin_orbit": {"sizes_of_spin_moments_μB": {"U": 1.76}, "net_spin_moment_μB_per_formula_unit": 1.9}, "without_it_on_the_same_k_points": {"sizes_of_spin_moments_μB": {"U": 1.88}, "net_spin_moment_μB_per_formula_unit": 2.0}, "list_of_orders": [{"order": "spins opposed in none of the U–U pairs at 6.09 Å, all at 6.26 Å and none at 7.89 Å", "energy_meV_per_magnetic_atom": -0.4}, {"order": "spins opposed in none of the U–U pairs at 6.09 Å, all at 6.26 Å and all at 7.89 Å", "energy_meV_per_magnetic_atom": -0.4}, {"order": "spins opposed in all of the U–U pairs at 6.09 Å, none at 6.26 Å and all at 7.89 Å", "energy_meV_per_magnetic_atom": -0.2}, {"order": "spins opposed in all of the U–U pairs at 6.09 Å, all at 6.26 Å and none at 7.89 Å", "energy_meV_per_magnetic_atom": -0.1}, {"order": "parallel spins", "energy_meV_per_magnetic_atom": 0}]}, "structure": {"cell": {"a": 6.089, "b": 7.886, "c": 6.262, "beta": 94.04}, "sites": [["Li", "2i", 0, 0.2224, 0], ["Cd", "1g", 0.5, 0, 0.5], ["U", "1h", 0.5, 0.5, 0.5], ["Cl", "2m", 0.2242, 0, 0.1804], ["Cl", "2n", 0.2156, 0.5, 0.1703], ["Cl", "4o", 0.2711, 0.2566, 0.6767]], "relaxed_in": "r²SCAN+U (U = 1 eV on uranium)", "starting_structure": "a calculated one from the Alexandria database"}, "ground_state": {"method": "r²SCAN+U", "program": "dft", "energy_above_hull_meV_per_atom": 40}, "notes_on_the_results": {"notes": ["By their coarse meshes of k-points, the list's energies can be several meV off.", "The lowest orders that were compared lie within 1 meV per magnetic atom of each other, so in this method the crystal would order only below about 10 K, if at all, unless other pairs of spins couple more strongly.", "The magnetic order is undecided, since the lowest states are too close to rank with confidence. One of them has opposed spins and no net moment, and the values are for another.", "No state is clearly lower than this one, of those found from nine collinear starts. The list's distances and energies, per U, are from rougher runs with fewer k-points, on the structure relaxed from parallel spins. With the full k-points, and relaxed only where that promised a gain, the best other state lies 0.2 meV per U lower. That is so slight that parallel spins are shown by convention. The gap depends on the order: in r²SCAN+U and on the same k-points, another state, with opposed spins and no net moment, has a gap that is 0.08 eV wider. The list leaves out further states, from −0.1 up.", "The electrons with a U may settle in several states, and this is the lowest that a search found in this cell."]}}